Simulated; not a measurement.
{"formula": "Be4H7Br", "space_group": "Pmn2_1", "property": "electric field gradients and quadrupole couplings", "method": {"name": "r²SCAN", "program": "dft", "known_error": "In our tests on 74 crystals, 83 quadrupole couplings of various elements lay typically 10% from the measured ones, and within 25% four times in five, though small ones can be far off."}, "notes": ["The gradients are for atoms at rest. Vzz is the tensor's principal value of largest size. A coupling is the size of eQVzz/h, for the isotope's tabulated quadrupole moment Q (Stone, IAEA, INDC(NDS)-0833, 2021). A site's number counts its element's sites in the structure's order.", "Our tests had no ²H.", "The remaining notes are on the crystal's structure and ground state.", "The gap in r²SCAN is typically 20 to 30% too narrow, by our tests."], "caution": "Some of these results are doubtful; see the notes after them.", "values": {"sites": {"Be1": {"Vzz_1e21_V_per_m2": 0.36, "asymmetry": 0.24, "isotope": "9Be", "quadrupole_coupling_size_MHz": 0.457, "highest_NQR_line_MHz": 0.231}, "Be2": {"Vzz_1e21_V_per_m2": 0.05, "asymmetry": 0.65, "isotope": "9Be", "quadrupole_coupling_size_MHz": 0.065, "highest_NQR_line_MHz": 0.034}, "H1": {"Vzz_1e21_V_per_m2": -0.81, "asymmetry": 1.0, "isotope": "2H", "quadrupole_coupling_size_MHz": 0.056, "highest_NQR_line_MHz": 0.056}, "H2": {"Vzz_1e21_V_per_m2": 1.84, "asymmetry": 0.1, "isotope": "2H", "quadrupole_coupling_size_MHz": 0.127, "highest_NQR_line_MHz": 0.099}, "H3": {"Vzz_1e21_V_per_m2": 1.6, "asymmetry": 0.23, "isotope": "2H", "quadrupole_coupling_size_MHz": 0.11, "highest_NQR_line_MHz": 0.089}, "H4": {"Vzz_1e21_V_per_m2": 1.57, "asymmetry": 0.19, "isotope": "2H", "quadrupole_coupling_size_MHz": 0.109, "highest_NQR_line_MHz": 0.087}, "Br": {"Vzz_1e21_V_per_m2": -22.7, "asymmetry": 0.67, "Vzz_axis": "at 89° to its shortest bond (to Be)", "isotope": "79Br", "quadrupole_coupling_size_MHz": 170, "highest_NQR_line_MHz": 90.9}}}, "structure": {"cell": {"a": 11.958, "b": 4.741, "c": 4.32}, "sites": [["Be", "4b", 0.0947, 0.0033, 0], ["Be", "4b", 0.2472, 0.6672, 0.2873], ["H", "2a", 0, 0.8667, 0.8456], ["H", "4b", 0.1464, 0.8043, 0.1999], ["H", "4b", 0.1656, 0.1259, 0.7728], ["H", "4b", 0.2224, 0.5695, 0.596], ["Br", "2a", 0, 0.3029, 0.2754]], "relaxed_in": "r²SCAN", "starting_structure": "a calculated one from the Alexandria database"}, "ground_state": {"method": "r²SCAN", "program": "dft", "energy_above_hull_meV_per_atom": 37, "magnetic_order": "none"}, "notes_on_the_results": {"notes": ["By Löwdin's projections, Br's p orbital along the axis of Vzz holds 1.87 electrons, and the two across it 1.64 each on average. These counts move charge from anions to cations, so they compare only between sites with like neighbours, and to about 0.03 electron. In our tests such counts followed large changes of a gradient, but not always those of about 10%.", "Where the asymmetry is near 1, Vzz's sign and axis say little."]}, "run_times": {"this_property": ["r²SCAN single point with electric field gradients (24 atoms, 168 k-points): 5 s on 16 vCPUs (Intel Xeon).", "r²SCAN single point (24 atoms, 168 k-points): 4 s on 16 vCPUs (AMD EPYC).", "Together these used 2.4 vCPU-minutes."]}}